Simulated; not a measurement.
{"formula": "Pb3Te2S", "space_group": "Immm", "property": "effective masses", "method": {"name": "r²SCAN+rVV10 without spin–orbit coupling or phonons, as the bare bands' conductivity masses, averaged over each edge's carriers at 300 K", "program": "The DFT code and BoltzTraP2 26.3.1", "known_error": "In our tests on two lead chalcogenides, of whose gaps spin–orbit coupling takes much, masses without it were about four times the measured ones or more."}, "notes": ["A carrier's mass is the harmonic mean over directions.", "The distance to the next band is the least at one k-point, among the states within 0.1 eV of the edge.", "Coordinates of k are in the reciprocal axes of the conventional cell.", "The remaining notes are on the crystal's structure and ground state.", "The ground state's two gaps alone don't show whether spin–orbit coupling has inverted the bands.", "Without spin–orbit coupling, the gap in r²SCAN+rVV10 of a compound of Pb, Bi or Po can be far wider than the real one, as it is in PbTe and Bi₂Te₃.", "With spin–orbit coupling a gap in r²SCAN+rVV10 is usually too narrow, unless the bands are inverted, so it needn't be nearer the real one than the gap without."], "caution": "Some of these results are doubtful; see the notes after them.", "structure": {"cell": {"a": 4.445, "b": 6.347, "c": 13.382}, "sites": [["Pb", "2a", 0, 0, 0], ["Pb", "4i", 0, 0, 0.3506], ["Te", "4j", 0.5, 0, 0.1731], ["S", "2d", 0.5, 0, 0.5]], "relaxed_in": "r²SCAN+rVV10", "starting_structure": "a calculated one from the Alexandria database"}, "values": {"electron_mass_mₑ": 0.19, "electron_masses_by_direction_mₑ": {"along a": 0.17, "along c": 0.2, "along b": 0.21}, "electron_density_of_states_mass_mₑ": 0.4, "effective_density_of_conduction_states_at_300_K_per_cm3": 6.4e+18, "conduction_bottom_at": "zone-boundary point k = (0, 0.5, 0.5)", "distance_to_the_next_conduction_band_eV": 0.73, "hole_mass_mₑ": 0.16, "hole_masses_by_direction_mₑ": {"along b": 0.097, "along c": 0.21, "along a": 0.26}, "hole_density_of_states_mass_mₑ": 0.32, "effective_density_of_valence_states_at_300_K_per_cm3": 4.6e+18, "valence_top_at": "zone-boundary point k = (0.5, 0.5, 0)", "distance_to_the_next_valence_band_eV": 0.35}, "ground_state": {"method": "r²SCAN+rVV10", "program": "dft", "energy_above_hull_meV_per_atom": 37, "magnetic_order": "none"}, "notes_on_the_results": {"notes": ["Spin–orbit coupling, which is left out, takes much of HSE06's gap, so the real masses may be far from these, and even several times lighter.", "Spin–orbit coupling may invert these bands, which would make these masses false."]}, "run_times": {"this_property": ["r²SCAN+rVV10 single point with band energies (6 atoms, 135 k-points, bands at 50 k-points): 10 s on 4 vCPUs (Intel Xeon).", "r²SCAN+rVV10 single point with band energies, 5 runs (6 atoms, 135 k-points): from 5 s (bands at 258 k-points) to 9 s (bands at 320 k-points) on 16 vCPUs (Intel Xeon), summing to 35 s.", "BoltzTraP2, band interpolation and Boltzmann transport (6 atoms, 3 bands, 788 irreducible k-points): 17 s on 4 vCPUs (AMD EPYC).", "Together these used 11 vCPU-minutes."]}}